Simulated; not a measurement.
{"formula": "C20H26N4O6S2", "space_group": "P-1", "property": "electric field gradients and quadrupole couplings", "method": {"name": "r²SCAN+rVV10", "program": "dft", "known_error": "In our tests on 74 crystals, 83 quadrupole couplings of various elements lay typically 10% from the measured ones, and within 25% four times in five, though small ones can be far off."}, "notes": ["The gradients are for atoms at rest. Vzz is the tensor's principal value of largest size. A coupling is the size of eQVzz/h, for the isotope's tabulated quadrupole moment Q (Stone, IAEA, INDC(NDS)-0833, 2021). A site's number counts its element's sites in the structure's order.", "Our tests had no ²H, and no ¹⁴N in a molecule. Where water or a CH₃, NH₃ or NH₄ group turns, a measured coupling is an average, and can be far smaller.", "The remaining notes are on the crystal's structure and ground state.", "In a crystal of molecules, the gap in r²SCAN+rVV10 was typically 35 to 45% narrower than by G₀W₀ in our tests."], "structure": {"cell": {"a": 7.679, "b": 8.343, "c": 8.891, "alpha": 77.29, "beta": 85.46, "gamma": 84.13}, "sites": [["C", "2i", 0.0373, 0.2569, 0.434], ["C", "2i", 0.0289, 0.5656, 0.0293], ["C", "2i", 0.2015, 0.9436, 0.8856], ["C", "2i", 0.2753, 0.0683, 0.1044], ["C", "2i", 0.2786, 0.0682, 0.9467], ["C", "2i", 0.3028, 0.6292, 0.5764], ["C", "2i", 0.3609, 0.181, 0.1574], ["C", "2i", 0.369, 0.1891, 0.8408], ["C", "2i", 0.4514, 0.2975, 0.0518], ["C", "2i", 0.4548, 0.3029, 0.8951], ["H", "2i", 0.0179, 0.2297, 0.3224], ["H", "2i", 0.0249, 0.556, 0.154], ["H", "2i", 0.0678, 0.3846, 0.421], ["H", "2i", 0.1382, 0.1709, 0.4938], ["H", "2i", 0.1485, 0.7946, 0.1058], ["H", "2i", 0.205, 0.9787, 0.1872], ["H", "2i", 0.2595, 0.5058, 0.5907], ["H", "2i", 0.2927, 0.6681, 0.6864], ["H", "2i", 0.3112, 0.1022, 0.6774], ["H", "2i", 0.3599, 0.1769, 0.28], ["H", "2i", 0.4352, 0.6357, 0.5231], ["H", "2i", 0.5235, 0.3828, 0.0928], ["H", "2i", 0.5299, 0.3886, 0.8119], ["O", "2i", 0.1467, 0.6996, 0.311], ["O", "2i", 0.1966, 0.954, 0.7436], ["O", "2i", 0.3796, 0.1949, 0.6885], ["N", "2i", 0.0838, 0.6908, 0.9304], ["N", "2i", 0.1392, 0.8122, 0.988], ["S", "2i", 0.1623, 0.7738, 0.4502]], "relaxed_in": "r²SCAN+rVV10", "starting_structure": "a measured one from the Crystallography Open Database"}, "values": {"sites": {"C1": {"Vzz_1e21_V_per_m2": 2.25, "asymmetry": 0.24}, "C2": {"Vzz_1e21_V_per_m2": 2.57, "asymmetry": 0.43}, "C3": {"Vzz_1e21_V_per_m2": 3.1, "asymmetry": 0.66}, "C4": {"Vzz_1e21_V_per_m2": 3.2, "asymmetry": 0.21}, "C5": {"Vzz_1e21_V_per_m2": -1.07, "asymmetry": 0.76}, "C6": {"Vzz_1e21_V_per_m2": 2.17, "asymmetry": 0.09}, "C7": {"Vzz_1e21_V_per_m2": 2.26, "asymmetry": 0.15}, "C8": {"Vzz_1e21_V_per_m2": -3.48, "asymmetry": 0.32}, "C9": {"Vzz_1e21_V_per_m2": 3.38, "asymmetry": 0.1}, "C10": {"Vzz_1e21_V_per_m2": 1.99, "asymmetry": 0.34}, "H1": {"Vzz_1e21_V_per_m2": 2.64, "asymmetry": 0.03, "isotope": "2H", "quadrupole_coupling_size_MHz": 0.182, "highest_NQR_line_MHz": 0.138}, "H2": {"Vzz_1e21_V_per_m2": 2.63, "asymmetry": 0.07, "isotope": "2H", "quadrupole_coupling_size_MHz": 0.182, "highest_NQR_line_MHz": 0.14}, "H3": {"Vzz_1e21_V_per_m2": 2.71, "asymmetry": 0.03, "isotope": "2H", "quadrupole_coupling_size_MHz": 0.187, "highest_NQR_line_MHz": 0.142}, "H4": {"Vzz_1e21_V_per_m2": 2.87, "asymmetry": 0.04, "isotope": "2H", "quadrupole_coupling_size_MHz": 0.198, "highest_NQR_line_MHz": 0.151}, "H5": {"Vzz_1e21_V_per_m2": 2.66, "asymmetry": 0.25, "isotope": "2H", "quadrupole_coupling_size_MHz": 0.184, "highest_NQR_line_MHz": 0.149}, "H6": {"Vzz_1e21_V_per_m2": 2.86, "asymmetry": 0.08, "isotope": "2H", "quadrupole_coupling_size_MHz": 0.198, "highest_NQR_line_MHz": 0.153}, "H7": {"Vzz_1e21_V_per_m2": 2.74, "asymmetry": 0.03, "isotope": "2H", "quadrupole_coupling_size_MHz": 0.19, "highest_NQR_line_MHz": 0.144}, "H8": {"Vzz_1e21_V_per_m2": 2.73, "asymmetry": 0.03, "isotope": "2H", "quadrupole_coupling_size_MHz": 0.188, "highest_NQR_line_MHz": 0.143}, "H9": {"Vzz_1e21_V_per_m2": 2.51, "asymmetry": 0.22, "isotope": "2H", "quadrupole_coupling_size_MHz": 0.173, "highest_NQR_line_MHz": 0.139}, "H10": {"Vzz_1e21_V_per_m2": 2.94, "asymmetry": 0.07, "isotope": "2H", "quadrupole_coupling_size_MHz": 0.203, "highest_NQR_line_MHz": 0.156}, "H11": {"Vzz_1e21_V_per_m2": 2.77, "asymmetry": 0.03, "isotope": "2H", "quadrupole_coupling_size_MHz": 0.191, "highest_NQR_line_MHz": 0.145}, "H12": {"Vzz_1e21_V_per_m2": 2.88, "asymmetry": 0.05, "isotope": "2H", "quadrupole_coupling_size_MHz": 0.199, "highest_NQR_line_MHz": 0.152}, "H13": {"Vzz_1e21_V_per_m2": 2.87, "asymmetry": 0.08, "isotope": "2H", "quadrupole_coupling_size_MHz": 0.198, "highest_NQR_line_MHz": 0.153}, "O1": {"Vzz_1e21_V_per_m2": 16.5, "asymmetry": 0.17, "isotope": "17O", "quadrupole_coupling_size_MHz": 10.2, "highest_NQR_line_MHz": 3.04}, "O2": {"Vzz_1e21_V_per_m2": -13.6, "asymmetry": 0.5, "isotope": "17O", "quadrupole_coupling_size_MHz": 8.39, "highest_NQR_line_MHz": 2.41}, "O3": {"Vzz_1e21_V_per_m2": 13.4, "asymmetry": 0.55, "isotope": "17O", "quadrupole_coupling_size_MHz": 8.32, "highest_NQR_line_MHz": 2.37}, "N1": {"Vzz_1e21_V_per_m2": -11.1, "asymmetry": 0.24, "Vzz_axis": "at 43° to its shortest bond (to C)", "isotope": "14N", "quadrupole_coupling_size_MHz": 5.49, "highest_NQR_line_MHz": 4.45}, "N2": {"Vzz_1e21_V_per_m2": -7.73, "asymmetry": 0.76, "Vzz_axis": "at 87° to the line to its nearest atom, an H", "isotope": "14N", "quadrupole_coupling_size_MHz": 3.82, "highest_NQR_line_MHz": 3.6}, "S": {"Vzz_1e21_V_per_m2": -20.1, "asymmetry": 0.35, "isotope": "33S", "quadrupole_coupling_size_MHz": 33.6, "highest_NQR_line_MHz": 17.2}}}, "ground_state": {"method": "r²SCAN+rVV10", "program": "dft", "energy_above_hull_meV_per_atom": 238, "magnetic_order": "none"}, "notes_on_the_results": {"notes": ["By Löwdin's projections, N1's p orbital along the axis of Vzz holds 1.57 electrons, and the two across it 1.08 each on average; N2's p orbital along the axis of Vzz holds 1.56 electrons, and the two across it 1.19 each on average. These counts move charge from anions to cations, so they compare only between sites with like neighbours, and to about 0.03 electron. In our tests such counts followed large changes of a gradient, but not always those of about 10%.", "The remaining notes are on the crystal's structure and ground state.", "Its volume ends 7% smaller than in the measured structure from which it began. The calculation leaves out thermal and zero-point expansion."]}, "run_times": {"this_property": ["r²SCAN+rVV10 single point with electric field gradients (58 atoms, 80 k-points): 22 s on 16 vCPUs (AMD EPYC).", "r²SCAN+rVV10 single point (58 atoms, 80 k-points): 30 s on 16 vCPUs (AMD EPYC).", "Together these used 14 vCPU-minutes."]}}